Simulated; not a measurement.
{"formula": "PbPtCl6", "space_group": "R-3m", "property": "effective masses", "method": {"name": "r²SCAN+rVV10 without spin–orbit coupling or phonons, as the bare bands' conductivity masses, averaged over each edge's carriers at 300 K", "program": "The DFT code and BoltzTraP2 26.3.1"}, "notes": ["A carrier's mass is the harmonic mean over directions.", "The distance to the next band is the least at one k-point, among the states within 0.1 eV of the edge.", "Spin–orbit coupling on its heavy atoms can change the masses markedly.", "Coordinates of k are in the reciprocal axes of the conventional cell.", "The remaining notes are on the crystal's structure and ground state.", "In our tests on compounds of Rh, Ir, Pd, Pt or Au with oxygen or a halogen, the gap in r²SCAN+rVV10 was typically 30 to 50% narrower than HSE06's, which may itself be too wide."], "caution": "Some of these results are doubtful; see the notes after them.", "values": {"electron_mass_mₑ": 0.46, "electron_masses_by_direction_mₑ": {"in the ab plane": 0.5, "along c": 0.4}, "electron_density_of_states_mass_mₑ": 1.4, "effective_density_of_conduction_states_at_300_K_per_cm3": 4.2e+19, "conduction_bottom_at": "zone-boundary point k = (0, 1, 0.5)", "distance_to_the_next_conduction_band_eV": 0.0, "hole_mass_mₑ": 3.1, "hole_masses_by_direction_mₑ": {"in the ab plane": 15, "along c": 1.2}, "hole_density_of_states_mass_mₑ": 10, "effective_density_of_valence_states_at_300_K_per_cm3": 8.5e+20, "valence_top_at": "near k = (0.48, 0, 0.05)", "distance_to_the_next_valence_band_eV": 0.1}, "structure": {"cell": {"a": 9.994, "c": 7.368}, "sites": [["Pb", "3a", 0, 0, 0], ["Pt", "3b", 0, 0, 0.5], ["Cl", "18h", 0.1084, 0.8916, 0.6858]], "relaxed_in": "r²SCAN+rVV10", "starting_structure": "a calculated one, made by putting other elements into a structure from the Materials Project or the Crystallography Open Database and relaxing it with the learned potential PET-OMat"}, "ground_state": {"method": "r²SCAN+rVV10", "program": "dft", "energy_above_hull_meV_per_atom": 70, "magnetic_order": "none"}, "notes_on_the_results": {"notes": ["Two bands meet at the conduction bottom, to within 5 meV.", "HSE06 puts the valence top near k = (0.33, 0.33, 0), so the holes' masses may differ from these.", "The remaining notes are on the crystal's structure and ground state.", "The crystal lies 70 meV per atom above another structure of this formula, one from Alexandria in space group C2/c."], "on_the_method": {"known_error": "We have no test on bands as narrow as its holes', whose masses depend strongly on the functional, and whose real carriers often hop as small polarons."}}, "run_times": {"this_property": ["r²SCAN+rVV10 single point with band energies, 2 runs (8 atoms, 54 k-points): 8 s (bands at 1 k-point) and 13 s (bands at 44 k-points) on 4 vCPUs (Intel Xeon).", "r²SCAN+rVV10 single point with band energies, 5 runs (8 atoms, 54 k-points): from 5 s (bands at 277 k-points) to 11 s (bands at 320 k-points) on 16 vCPUs (Intel Xeon), summing to 40 s.", "BoltzTraP2, band interpolation and Boltzmann transport (8 atoms, 6 bands, 796 irreducible k-points): 28 s on 4 vCPUs (AMD EPYC).", "Together these used 14 vCPU-minutes."]}}